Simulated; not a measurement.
{"title": "On MgF₂(110), one Mg atom takes 2 CH₃ in exchange for the surface's halide", "sort": "ligand exchange", "process": "A model of a step in thermal atomic layer etching. Materials and reagents are varied systematically, so this pair needn't be a known or workable etch.", "surface": "MgF₂(110). The reacting atom is one of the top Mg atoms, chosen for its low coordination. It starts with 5 F as neighbours, of which no F is terminal.", "notation": "Each energy is that of its equation's right side less the left, so it's negative where energy is released. What isn't in square brackets is a gas.", "series": [{"series": "On fluorides and fluorinated surfaces, a metal atom takes 2 CH₃ in exchange for the surface's halide", "what_changes": "the surface", "here": "MgF₂(110)"}, {"series": "On the (110) face of a rutile difluoride, a metal atom takes 2 CH₃ in exchange for the surface's halide", "what_changes": "the compound", "here": "MgF₂"}, {"series": "On MgF₂(110), one Mg atom takes 2 of an anionic ligand in exchange for the surface's halide", "what_changes": "the ligand", "here": "CH₃"}, {"series": "On MgF₂(110), one Mg atom takes one CH₃ after another", "what_changes": "their number", "here": 2}, {"series": "On fluorides and fluorinated surfaces, a metal atom takes as many CH₃ as its valence", "what_changes": "the surface", "here": "MgF₂(110)"}], "method": {"slab": "The slab was cut from the crystal, at r²SCAN+rVV10's lattice, as a stoichiometric and nonpolar one whose ending the learned potential PET-MAD chose. Both its sides were relaxed in r²SCAN+rVV10 before its lowest atoms were held. For this record DFT relaxed all but the 40 held atoms of the slab's 144 (Mg₄₈F₉₆), in a periodic cell of 13.02 by 13.78 Å at 62° (1.58 nm²) that is 30 Å high.", "dft": "Plane-wave PAW DFT in our DFT code, with a cutoff of 570 eV (around which the plane waves fade out), the Γ point alone, Gaussian smearing of 0.02 eV and a dipole correction. Each gas is one molecule in a box, at the same cutoff. Structures were converged on r²SCAN+rVV10's own forces, to 0.03 eV/Å unless a doubt says otherwise, by our optimiser, in which a learned potential only chooses the next point. Each energy is then a single point with a search for lower electronic states, magnetic ones included. The values in HSE06-D3(BJ), rev-vdW-DF2, RPBE and ωB97M-V are such single points on r²SCAN+rVV10's structures, and not those methods' own minima or saddles. RPBE has no dispersion term, so can put a state that dispersion binds, as it does a large adsorbed molecule, far too high.", "search": "Each changed surface was searched with the potential PET-MAD-S 1.6, learned from r²SCAN without spin, with D3(BJ) added, in 144 to 528 relaxations from random starts, short hot dynamics, ligands placed anew and hops of anions. Only forms in which every ligand is whole and bonded to the reacting atom, and no other metal atom has moved by over 1.6 Å, were counted. Those counts include a deeper search, from new starts and with more moves of anions, for the surface with 2 CH₃ on its Mg atom and 2 F fewer and the surface without its Mg atom and 2 F. The vacancy was also searched without the limit on moves. Molecules' shapes and spins were searched with the learned potential OrbMol-v2. DFT relaxed the lowest one or few of each, and its own lowest is given. A lower form may exist.", "crystal": "The bulk crystal is MgF₂ in the space group P4_2/mnm, relaxed in r²SCAN+rVV10, with a 5×5×7 mesh of k-points."}, "known_errors": ["This sort missed our check against the temperatures at which chlorosilanes and TiCl₄ begin to etch fluoride powders, which tests only an order. Over 17 cases, the energy of an atom's whole removal from one flat face in r²SCAN+rVV10 put 28 of 38 like pairs (74%) in the measured order, where the mark was 75% and chance gives 50%. Those cases rest on seven slabs, and no other ligand or sort of surface was tested.", "A search with twice the effort and another seed led DFT to a form of one of the changed surfaces over 0.1 eV lower in 11 of 46 repeated cases (by up to 1.33 eV). Those repeats were made without any deeper search. On halides, slabs with 1.5 to 2.1 times the atoms changed 12 cases' energies by 0.076 eV on average (2.1% of their mean size), and by at most 0.22. VASP, on the same structures and where it found the same total moments, changed 26 cases' energies by 0.035 eV on average (1.3% of their mean size), and by at most 0.18. A finer k-mesh changed 24 cases' energies by 0.007 eV on average (0.2% of their mean size), and by at most 0.08.", "With two or more ligands on the atom, one search alone can miss a far lower form. ", "Molecules and crystals passed our check of the changes between like cases, against measured or tabulated enthalpies, which include the vibrations that these energies lack. r²SCAN+rVV10's mean errors, with their shares of the enthalpies' mean size, were 0.17 eV (5%) for 19 sublimations of halides, 0.10 eV (9%) for 13 gaseous dimers and adducts, 0.31 eV (33%) for 9 gas reactions that each exchange two to four F for Cl (half of it from InF₃ alone) and 0.33 eV (35%) for 4 reactions that form gaseous acetylacetonates. In the first two groups its values mostly lie above the enthalpies. On r²SCAN+rVV10's structures the four shares were 4, 8, 50 and 52% in HSE06-D3(BJ); 11, 10, 39 and 46% in rev-vdW-DF2; 43, 42, 41 and 53% in RPBE; 4, 5, 35 and 24% in ωB97M-V.", "Energies are electronic ones, extrapolated to no smearing, with no zero-point, thermal or entropy terms and no spin–orbit coupling. They hold for this slab and coverage, and the slab's size wasn't varied for this case.", "These are differences between minima. No barrier was calculated, nor any decomposition of the ligands, and each gas is the one written molecule, though some would condense or form larger ones."], "values": [{"quantity": "energy to take up the last ligand from its acid", "definition": "[the surface with 1 CH₃ on its Mg atom and 1 F fewer] + CH₄ → [the surface with 2 CH₃ on its Mg atom and 2 F fewer] + HF", "eV": {"r²SCAN+rVV10": 3.64, "HSE06-D3(BJ)": 3.52, "rev-vdW-DF2": 3.57, "RPBE": 3.76, "ωB97M-V": 3.54}, "agreement": "The 4 methods with dispersion agree on the sign, and span 0.12 eV, or 3% of r²SCAN+rVV10's value. RPBE, without dispersion, has the same sign as r²SCAN+rVV10."}, {"quantity": "energy for the atom to leave with its ligands", "definition": "[the surface with 2 CH₃ on its Mg atom and 2 F fewer] → [the surface without its Mg atom and 2 F] + Mg(CH₃)₂", "eV": {"r²SCAN+rVV10": 3.26, "HSE06-D3(BJ)": 3.04, "rev-vdW-DF2": 2.51, "RPBE": 1.08, "ωB97M-V": 3.04}, "agreement": "The 4 methods with dispersion agree on the sign, and span 0.75 eV, or 23% of r²SCAN+rVV10's value. RPBE, without dispersion, has the same sign as r²SCAN+rVV10."}, {"quantity": "energy for the atom to leave as its plain halide", "definition": "[the starting surface] → [the surface without its Mg atom and 2 F] + MgF₂", "eV": {"r²SCAN+rVV10": 6.21, "HSE06-D3(BJ)": 5.95, "rev-vdW-DF2": 5.42, "RPBE": 4.37, "ωB97M-V": 5.95}, "agreement": "The 4 methods with dispersion agree on the sign, and span 0.79 eV, or 13% of r²SCAN+rVV10's value. RPBE, without dispersion, has the same sign as r²SCAN+rVV10."}, {"quantity": "energy of the whole removal from this site", "definition": "[the starting surface] + 2 CH₄ → [the surface without its Mg atom and 2 F] + Mg(CH₃)₂ + 2 HF", "eV": {"r²SCAN+rVV10": 10.48, "HSE06-D3(BJ)": 9.97, "rev-vdW-DF2": 9.55, "RPBE": 8.42, "ωB97M-V": 10.07}, "agreement": "The 4 methods with dispersion agree on the sign, and span 0.93 eV, or 9% of r²SCAN+rVV10's value. RPBE, without dispersion, has the same sign as r²SCAN+rVV10."}, {"quantity": "energy of the vacancy's healing", "definition": "[the surface without its Mg atom and 2 F] → [the surface without its Mg atom and 2 F, with its other metal atoms free to change sites]", "eV": {"HSE06-D3(BJ)": -0.99, "rev-vdW-DF2": -1.0, "RPBE": -0.99, "ωB97M-V": -1.03}}, {"quantity": "energy of the whole removal from the bulk crystal", "definition": "[one Mg atom's share of the bulk crystal] + 2 CH₄ → Mg(CH₃)₂ + 2 HF", "eV": {"r²SCAN+rVV10": 8.64, "HSE06-D3(BJ)": 8.25, "rev-vdW-DF2": 7.94, "RPBE": 7.09, "ωB97M-V": 8.29}, "agreement": "The 4 methods with dispersion agree on the sign, and span 0.70 eV, or 8% of r²SCAN+rVV10's value. RPBE, without dispersion, has the same sign as r²SCAN+rVV10."}, {"quantity": "energy to take up the last ligand from another reagent", "definition": "[the surface with 1 CH₃ on its Mg atom and 1 F fewer] + Al(CH₃)₃ → [the surface with 2 CH₃ on its Mg atom and 2 F fewer] + AlF(CH₃)₂", "eV": {"r²SCAN+rVV10": 1.47, "HSE06-D3(BJ)": 1.48, "rev-vdW-DF2": 1.46, "RPBE": 1.7, "ωB97M-V": 1.42}, "agreement": "The 4 methods with dispersion agree on the sign, and span 0.06 eV, or 4% of r²SCAN+rVV10's value. RPBE, without dispersion, has the same sign as r²SCAN+rVV10."}, {"quantity": "energy of the whole removal from this site by that reagent", "definition": "[the starting surface] + 2 Al(CH₃)₃ → [the surface without its Mg atom and 2 F] + Mg(CH₃)₂ + 2 AlF(CH₃)₂", "eV": {"r²SCAN+rVV10": 6.14, "HSE06-D3(BJ)": 5.89, "rev-vdW-DF2": 5.34, "RPBE": 4.3, "ωB97M-V": 5.84}, "agreement": "The 4 methods with dispersion agree on the sign, and span 0.80 eV, or 13% of r²SCAN+rVV10's value. RPBE, without dispersion, has the same sign as r²SCAN+rVV10."}], "notes": ["In the search for the surface with 1 CH₃ on its Mg atom and 1 F fewer, DFT met a form 0.51 eV lower in which a ligand was no longer bonded to the reacting atom. That form was passed over, so the state may be metastable.", "In the search for the surface with 2 CH₃ on its Mg atom and 2 F fewer, the learned potential met a form 2.13 eV below its own lowest, in which a ligand broke up or bonded to another atom than a metal's, and which DFT didn't calculate. That potential is unreliable where electrons pass to such a metal: it put a hydride on ZrF₄ 2.2 eV lower with its H moved to an F, which in r²SCAN+rVV10 is 2.7 eV higher.", "With 2 CH₃, a form with a ligand on a neighbouring atom may lie lower.", "The energies of leaving and removal are to the vacancy at the atom's own site. Adding the energy of healing gives them once its neighbours have moved."], "states": {"about": "All of these are r²SCAN+rVV10's, unless a key names another method. An atom's number is its place in the cell, and a bonded neighbour is any atom within about 1.3 times the sum of the covalent radii. A slab's gap and edges are those of the whole thin slab at its k-points, surface states and underside included, so they aren't the material's own. Where a molecule has no bound empty level, its LUMO is a state of its box. The dipole is the whole cell's, and is positive where its positive end is on top. Numbers differ from state to state. Positions are those of the reacting atom, its ligands and their bonded neighbours, or of the atoms around a vacancy, with the vacuum along +z.", "each": [{"state": "the starting surface", "formula": "Mg₄₈F₉₆", "bonded_neighbours_Å": {"Mg47": "F111 1.91, F96 1.96, F128 1.96, F121 1.96, F118 1.96"}, "bonds_that_tie_it_to_the_surface_Å": {"Mg47": [1.91, 1.96, 1.96, 1.96, 1.96]}, "bader_charges_e": {"Mg47": 1.8}, "gap_eV": {"r²SCAN+rVV10": 6.8, "HSE06-D3(BJ)": 8.13}, "band_edges_from_the_vacuum_eV": {"r²SCAN+rVV10": {"highest_filled": -9.19, "lowest_empty": -2.39}, "HSE06-D3(BJ)": {"highest_filled": -10.33, "lowest_empty": -2.2}}, "dipole_e_Å": 0.01, "positions_Å": "Mg47 3.25 3.04 13.72; F96 2.03 4.55 13.90; F111 3.25 3.04 11.81; F118 4.48 1.52 13.90; F121 4.49 4.55 13.90; F128 2.03 1.52 13.91"}, {"state": "the surface with 1 CH₃ on its Mg atom and 1 F fewer", "formula": "Mg₄₈CH₃F₉₅", "other_starts_relaxed_by_dft_lie_higher_by_eV": [0.0, 0.03], "bonded_neighbours_Å": {"Mg47": "F111 1.94, F121 1.96, F118 1.97, F96 2.01, H145 2.13, C144 2.25"}, "bonds_that_tie_it_to_the_surface_Å": {"Mg47": [1.94, 1.96, 1.97, 2.01]}, "ligands'_bonds_to_metal_atoms_Å": ["CH₃: C144–Mg46 2.26, C144–Mg47 2.25"], "rise_from_its_starting_place_Å": 0.04, "bader_charges_e": {"Mg47": 1.77, "C144": -0.75, "sum over the ligands": -0.8}, "gap_eV": {"r²SCAN+rVV10": 5.43, "HSE06-D3(BJ)": 6.24}, "dipole_e_Å": 0.06}, {"state": "the surface with 2 CH₃ on its Mg atom and 2 F fewer", "formula": "Mg₄₈C₂H₆F₉₄", "other_starts_relaxed_by_dft_lie_higher_by_eV": [0.0, 0.08, 0.08], "bonded_neighbours_Å": {"Mg47": "F117 1.99, F120 1.99, F110 2.08, F131 2.22, C143 2.39, C147 2.39"}, "bonds_that_tie_it_to_the_surface_Å": {"Mg47": [1.99, 1.99, 2.08, 2.22]}, "ligands'_bonds_to_metal_atoms_Å": ["CH₃: C143–Mg46 2.19, C143–Mg47 2.39", "CH₃: C147–Mg47 2.39, C147–Mg48 2.19"], "rise_from_its_starting_place_Å": 0.19, "bader_charges_e": {"Mg47": 1.77, "C143": -0.77, "C147": -0.77, "sum over the ligands": -1.62}, "gap_eV": {"r²SCAN+rVV10": 4.77, "HSE06-D3(BJ)": 5.55}, "band_edges_from_the_vacuum_eV": {"r²SCAN+rVV10": {"highest_filled": -6.98, "lowest_empty": -2.21}, "HSE06-D3(BJ)": {"highest_filled": -7.56, "lowest_empty": -2.02}}, "dipole_e_Å": 0.19, "positions_Å": "Mg46 3.32 0.01 13.72; Mg47 3.77 3.03 13.91; Mg48 3.32 6.06 13.72; F110 3.16 3.04 11.92; F117 4.66 1.37 13.28; F120 4.65 4.70 13.28; F131 5.81 3.04 14.79; C143 2.57 1.43 15.22; H144 1.68 1.92 15.59; H145 2.50 0.45 15.72; H146 3.39 1.89 15.81; C147 2.57 4.64 15.22; H148 3.37 4.16 15.81; H149 2.53 5.63 15.72; H150 1.67 4.18 15.60"}, {"state": "CH₄", "formula": "CH₄", "bonded_neighbours_Å": {"H1": "C2 1.09"}, "bader_charges_e": {"H1": -0.01, "C2": 0.02}}, {"state": "HF", "formula": "HF", "bonded_neighbours_Å": {"H1": "F2 0.92"}, "bader_charges_e": {"H1": 0.72, "F2": -0.72}}, {"state": "the surface without its Mg atom and 2 F", "formula": "Mg₄₇F₉₄", "other_starts_relaxed_by_dft_lie_higher_by_eV": [0.09, 0.3], "bonded_neighbours_Å": {"F109": "Mg31 1.88, Mg29 1.89", "F94": "Mg47 1.87, Mg22 1.88", "F116": "Mg46 1.85, Mg34 1.88", "F125": "Mg20 1.86, Mg46 1.88", "Mg47": "F94 1.87, F131 1.89, F112 1.94, F97 2.03, F121 2.07", "Mg36": "F130 1.87, F131 1.88, F117 1.92, F119 2.04, F118 2.06", "Mg22": "F94 1.88, F127 1.89, F96 1.94, F126 1.98, F95 2.09", "Mg20": "F125 1.86, F133 1.90, F124 1.94, F126 1.99, F93 2.02"}, "gap_eV": {"r²SCAN+rVV10": 6.23, "HSE06-D3(BJ)": 7.53}, "dipole_e_Å": 0.28, "positions_Å": "Mg20 -0.02 1.34 13.72; Mg22 0.05 4.73 13.71; Mg36 6.48 4.38 13.76; Mg47 3.29 5.99 13.79; F94 1.91 4.73 13.98; F109 3.29 3.06 11.81; F116 4.62 1.34 13.96; F125 1.82 1.34 13.99"}, {"state": "Mg(CH₃)₂", "formula": "MgC₂H₆", "bonded_neighbours_Å": {"Mg1": "C2 2.08, C6 2.08"}, "bader_charges_e": {"Mg1": 1.57, "C2": -0.69, "C6": -0.69}, "homo_lumo_gap_eV": {"r²SCAN+rVV10": 4.71, "HSE06-D3(BJ)": 5.1}, "positions_Å": "Mg1 9.11 8.09 8.20; C2 7.41 7.04 7.58; H3 7.35 6.05 8.03; H4 6.49 7.56 7.84; H5 7.39 6.89 6.49; C6 10.80 9.13 8.82; H7 11.34 9.58 7.98; H8 10.56 9.94 9.51; H9 11.52 8.48 9.34"}, {"state": "MgF₂", "formula": "MgF₂", "bonded_neighbours_Å": {"Mg1": "F3 1.74, F2 1.74"}, "bader_charges_e": {"Mg1": 1.78, "F3": -0.89}}, {"state": "the surface without its Mg atom and 2 F, with its other metal atoms free to change sites", "formula": "Mg₄₇F₉₄", "bonded_neighbours_Å": {"Mg22": "F95 1.91, F110 1.92, F120 1.97, F117 1.98, F127 1.99", "F110": "Mg22 1.92, Mg29 1.98, Mg31 1.99", "F117": "Mg46 1.95, Mg22 1.98, Mg34 2.05", "F95": "Mg22 1.91, Mg47 1.91", "F127": "Mg46 1.99, Mg22 1.99, Mg20 2.01", "F120": "Mg22 1.97, Mg47 1.97, Mg36 1.98", "Mg20": "F94 1.87, F133 1.90, F126 1.96, F93 2.01, F127 2.01", "Mg24": "F97 1.87, F128 1.90, F100 1.96, F99 2.01, F98 2.01"}, "gap_eV": {"r²SCAN+rVV10": 6.66, "HSE06-D3(BJ)": 7.96}, "dipole_e_Å": 0.46}, {"state": "Al(CH₃)₃", "formula": "AlC₃H₉", "bonded_neighbours_Å": {"Al1": "C2 1.95, C10 1.95, C6 1.95"}, "bader_charges_e": {"Al1": 2.35, "C10": -0.75}}, {"state": "AlF(CH₃)₂", "formula": "AlC₂H₆F", "bonded_neighbours_Å": {"Al1": "F2 1.66, C3 1.94, C7 1.94"}, "bader_charges_e": {"Al1": 2.41, "F2": -0.89, "C7": -0.77}}]}, "run_times": ["r²SCAN+rVV10 relaxation in our DFT code, with the learned potential PET-MAD choosing the steps, 13 runs (141 to 150 atoms): 34 to 195 s each on 16 vCPUs (AMD EPYC).", "r²SCAN+rVV10 single point in our DFT code, with a search for lower electronic states, 13 runs (141 to 150 atoms): 56 to 133 s each on 16 vCPUs (AMD EPYC, Intel Xeon).", "search for low forms with the learned potential PET-MAD and D3(BJ), 7 runs (141 to 150 atoms): 1,009 to 3,923 s each on 16 vCPUs (AMD EPYC, Intel Xeon).", "search for low forms with the learned potential PET-MAD and D3(BJ) (144 atoms): 3,133 s on 32 vCPUs (AMD EPYC).", "rev-vdW-DF2 single point in our DFT code, with a search for lower electronic states, 5 runs (141 to 150 atoms): 37 to 133 s each on 16 vCPUs (AMD EPYC, Intel Xeon).", "RPBE single point in our DFT code, with a search for lower electronic states, 5 runs (141 to 150 atoms): 31 to 83 s each on 16 vCPUs (AMD EPYC, Intel Xeon).", "HSE06-D3(BJ) single point in our DFT code, with a search for lower electronic states (144 atoms): 17 s on one H100.", "ωB97M-V single point in our DFT code, with a search for lower electronic states, 5 runs (141 to 150 atoms): 32 to 42 s each on one H200.", "HSE06-D3(BJ) single point in our DFT code, with a search for lower electronic states, 4 runs (141 to 150 atoms): 14 to 17 s each on one H200.", "search for a molecule's low forms with the learned potential OrbMol-v2, 6 runs (2 to 13 atoms): 12 to 19 s each on 8 vCPUs (AMD EPYC).", "r²SCAN+rVV10 relaxation of a molecule in our DFT code, with the learned potential OrbMol-v2 choosing the steps, 6 runs (2 to 13 atoms): 12 to 28 s each on 16 vCPUs (AMD EPYC).", "r²SCAN+rVV10 single point of a molecule in our DFT code, with a search for lower electronic states, 6 runs (2 to 13 atoms): 31 to 62 s each on 8 vCPUs (AMD EPYC).", "rev-vdW-DF2 single point of a molecule in our DFT code, with a search for lower electronic states, 6 runs (2 to 13 atoms): 17 to 58 s each on 8 vCPUs (AMD EPYC).", "RPBE single point of a molecule in our DFT code, with a search for lower electronic states, 6 runs (2 to 13 atoms): 9 to 25 s each on 8 vCPUs (AMD EPYC).", "HSE06-D3(BJ) single point of a molecule in our DFT code, with a search for lower electronic states, 6 runs (2 to 13 atoms): 19 to 60 s each on 8 vCPUs (AMD EPYC).", "ωB97M-V single point of a molecule in our DFT code, with a search for lower electronic states, 3 runs (2 to 5 atoms): 62 to 72 s each on 8 vCPUs (AMD EPYC).", "a run of our DFT code that needed more memory, 3 runs (9 to 13 atoms): 31 to 91 s each on 8 vCPUs (AMD EPYC).", "ωB97M-V single point of a molecule in our DFT code, with a search for lower electronic states, 3 runs (9 to 13 atoms): 19 to 20 s each on one H200.", "r²SCAN+rVV10 single point of the bulk crystal in our DFT code, with a search for lower electronic states (6 atoms): 4 s on 16 vCPUs (AMD EPYC).", "rev-vdW-DF2 single point of the bulk crystal in our DFT code, with a search for lower electronic states (6 atoms): 4 s on 16 vCPUs (AMD EPYC).", "RPBE single point of the bulk crystal in our DFT code, with a search for lower electronic states (6 atoms): 3 s on 16 vCPUs (AMD EPYC).", "HSE06-D3(BJ) single point of the bulk crystal in our DFT code, with a search for lower electronic states (6 atoms): 53 s on 16 vCPUs (AMD EPYC).", "ωB97M-V single point of the bulk crystal in our DFT code, with a search for lower electronic states (6 atoms): 18 s on one H200."]}